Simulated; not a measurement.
{"material": "Ca(111) on YOF(0001) (rhombohedral oxyfluoride structure)", "family": "metal films on ceramics with which they would react", "design": {"metal": "Ca(111)", "substrate": "YOF(0001)"}, "interface": "Ca(111) on YOF(0001) (rhombohedral oxyfluoride structure)", "metal_structure": "fcc", "model": "A clean film on a clean face, at 0 K. It is strained to a common cell with at least six of its atoms to a layer, and never to a smaller one or a multiple of that, even where the two lattices match, so it usually meets the face at many different sites. The work of adhesion is the work to part them, or twice the metal's surface energy if that is less. The contact angle follows from it by the Young–Dupré equation.", "method": "r²SCAN+rVV10 with PAW at 450 eV, in the DFT code. The learned potential PET-MAD searched for the face's reconstruction and the film's placing, and DFT relaxed the lowest that it found, with the ceramic's lower half held and the film's outer layers rigid. There is no dipole correction. Each material's crystal and surface energy, and an insulator's band edges, were calculated once beforehand, and aren't among this design's timed runs.", "check_against_measurements": {"summary": "This method failed its check. On 45 pairs that would react, changes in the work of adhesion were 1.3 J/m² from those of liquid drops, mostly read at second hand, where 0.45 was allowed and predicting none gives 0.94. Under half of the large changes had the right sign. The drops' works were divided by 0.78, for temperature. A real drop lies on the products of its reaction, while this film lies on the unreacted crystal. The angle was not scored, and the height and any barrier are unchecked.", "properties": {}}, "known_limit": "The work to part is the strained film's, while the metal's surface energy is the unstrained one. The contact angle, the cap on the work of adhesion and any interface energy therefore mix the two, and may be biased where the strain changes the film's area by over 5%, as it does in this cell. The size of that bias wasn't calculated.", "caution": "Some of these results are doubtful; see the notes after them.", "work_of_adhesion_J_per_m2": 0.69, "work_to_part_J_per_m2": 0.69, "work_to_part_before_sides_relax_J_per_m2": 0.81, "work_to_part_by_PET_MAD_J_per_m2": 0.63, "given_back_as_sides_relax_J_per_m2": {"film": 0.12, "ceramic": 0.01}, "contact_angle_degrees": 77, "metal_surface_energy_J_per_m2": 0.56, "ceramic_surface_energy_mean_of_both_faces_J_per_m2": 0.68, "first_layer_above_highest_ceramic_atom_angstrom": 2.29, "first_layer_to_nearest_ceramic_atom": {"Ca–F": {"least_angstrom": 2.28, "mean_angstrom": 2.3, "film_atoms": 7, "film_atoms_near_the_least": 7, "near_means_within_angstrom": 0.35}, "Ca–Y": {"least_angstrom": 3.99, "mean_angstrom": 4.01, "film_atoms": 7, "film_atoms_near_the_least": 7, "near_means_within_angstrom": 0.35}, "Ca–O": {"least_angstrom": 4.49, "mean_angstrom": 4.5, "film_atoms": 7, "film_atoms_near_the_least": 7, "near_means_within_angstrom": 0.35}}, "in_the_top_angstrom_of_a_cell_of_the_bare_face": "1 F", "area_angstrom2": 86.9, "film_principal_strains": [-0.035, -0.035], "angle_as_laid_between_film_shortest_in_plane_bond_and_face_shortest_repeat_degrees": 21.8, "k_mesh": [3, 3, 1], "electron_barrier_with_HSE06_edges_eV": 1.23, "ceramic_HSE06_gap_on_its_mesh_eV": 6.66, "barrier_range_over_the_middle_atoms_eV": 0.08, "barrier_definition": "The bulk's HSE06 conduction edge, lined up on the electrostatic potential at the slab's middle atoms, less the slab's r²SCAN+rVV10 Fermi level. The range is the span of those atoms' line-ups. That span is between single sites of a thin, relaxed slab, and isn't the mean's error. In 173 test designs the innermost atoms alone moved the mean by at most about 0.25 eV.", "bulk_HSE06_and_r2SCAN_edges_seconds_on_16_CPUs": 13, "crystals": ["YOF is indexed in R-3m, with a = 3.786 Å, c = 18.834 Å, as DFT relaxed it. It started from the Crystallography Open Database's entry 2106385, which PET-MAD relaxed first."], "registry": "Every atom of the first layer ends atop one F of the ceramic, within 0.06 Å sideways.", "structure_relaxed_by_PET_MAD": {"cell_angstrom": [[-1.893, 9.836, 0.0], [-7.572, -6.558, 0.0], [0.0, 0.0, 34.338]], "elements": ["F", "F", "F", "F", "F", "F", "F", "Y", "Y", "Y", "Y", "Y", "Y", "Y", "O", "O", "O", "O", "O", "O", "O", "O", "O", "O", "O", "O", "O", "O", "Y", "Y", "Y", "Y", "Y", "Y", "Y", "F", "F", "F", "F", "F", "F", "F", "F", "F", "F", "F", "F", "F", "F", "Y", "Y", "Y", "Y", "Y", "Y", "Y", "O", "O", "O", "O", "O", "O", "O", "O", "O", "O", "O", "O", "O", "O", "Y", "Y", "Y", "Y", "Y", "Y", "Y", "F", "F", "F", "F", "F", "F", "F", "Ca", "Ca", "Ca", "Ca", "Ca", "Ca", "Ca", "Ca", "Ca", "Ca", "Ca", "Ca", "Ca", "Ca", "Ca", "Ca", "Ca", "Ca", "Ca", "Ca", "Ca", "Ca", "Ca", "Ca", "Ca", "Ca", "Ca", "Ca"], "positions_angstrom": [[-7.573, -0.001, 5.5], [-5.68, 3.278, 5.5], [-3.787, 6.556, 5.5], [-5.68, -3.28, 5.5], [-3.787, -0.001, 5.5], [-1.894, 3.278, 5.5], [-1.894, 9.835, 5.5], [-5.68, 1.092, 6.562], [-3.786, 4.37, 6.562], [-1.894, 7.649, 6.562], [-3.786, -2.187, 6.562], [-1.894, 1.092, 6.562], [-7.572, -2.187, 6.562], [-7.572, 4.37, 6.562], [-3.787, 2.185, 7.126], [-1.894, 5.464, 7.126], [-7.573, 2.185, 7.126], [-1.894, -1.094, 7.126], [-7.573, -4.373, 7.126], [-5.68, -1.094, 7.126], [-5.68, 5.464, 7.126], [-5.679, 1.092, 8.813], [-3.786, 4.371, 8.813], [-1.893, 7.65, 8.813], [-3.786, -2.187, 8.813], [-1.893, 1.092, 8.813], [-7.572, -2.187, 8.813], [-7.572, 4.371, 8.813], [-3.786, 2.185, 9.375], [-1.893, 5.464, 9.375], [-7.572, 2.185, 9.375], [-1.893, -1.094, 9.375], [-7.572, -4.372, 9.375], [-5.679, -1.094, 9.375], [-5.679, 5.464, 9.375], [-7.572, 0.0, 10.426], [-5.679, 3.279, 10.426], [-3.786, 6.558, 10.426], [-5.679, -3.279, 10.426], [-3.786, 0.0, 10.426], [-1.893, 3.279, 10.426], [0.0, 0.0, 10.426], [-3.781, 2.184, 11.856], [-1.882, 5.466, 11.861], [-7.577, 2.185, 11.855], [-1.893, -1.09, 11.862], [-7.578, -4.362, 11.862], [-5.684, -1.1, 11.864], [-5.68, 5.472, 11.856], [-7.574, -0.001, 12.813], [-5.68, 3.282, 12.781], [-3.782, 6.562, 12.805], [-5.682, -3.274, 12.812], [-3.788, -0.002, 12.807], [-1.89, 3.28, 12.813], [-1.898, 9.841, 12.806], [-5.68, 1.092, 13.413], [-3.782, 4.377, 13.412], [-1.887, 7.655, 13.442], [-3.787, -2.191, 13.44], [-1.898, 1.098, 13.444], [-7.574, -2.185, 13.468], [-7.578, 4.375, 13.413], [-7.552, 0.022, 15.213], [-5.678, 3.284, 15.115], [-3.769, 6.55, 15.173], [-5.668, -3.304, 15.208], [-3.804, -0.007, 15.174], [-1.921, 3.284, 15.214], [-1.893, 9.852, 15.179], [-5.677, 1.116, 15.61], [-3.804, 4.37, 15.608], [-1.899, 7.661, 15.652], [-3.774, -2.187, 15.648], [-1.904, 1.083, 15.656], [-7.573, -2.187, 15.681], [-7.562, 4.362, 15.609], [-3.99, 2.101, 17.022], [-1.772, 5.584, 17.01], [-7.518, 2.403, 17.022], [-1.9, -1.097, 16.899], [-7.723, -4.332, 17.007], [-5.615, -1.269, 17.016], [-5.502, 5.34, 17.02], [-11.336, 2.178, 19.216], [-10.529, 5.84, 19.226], [-10.464, 9.483, 19.219], [-7.782, 3.254, 19.282], [-14.915, 1.043, 19.219], [-14.045, 4.715, 19.281], [-12.179, -1.434, 19.285], [-12.699, 0.505, 22.408], [-12.12, 4.206, 22.41], [-11.623, 7.92, 22.374], [-9.206, 1.848, 22.407], [-8.589, 5.628, 22.37], [-15.698, 2.845, 22.369], [-13.234, -3.28, 22.45], [-14.044, -1.259, 25.634], [-13.503, 2.489, 25.634], [-12.962, 6.236, 25.634], [-10.528, 0.147, 25.634], [-9.987, 3.894, 25.634], [-9.446, 7.641, 25.634], [-7.012, 1.552, 25.634], [-11.339, 2.176, 28.838], [-10.798, 5.924, 28.838], [-10.258, 9.671, 28.838], [-7.824, 3.582, 28.838], [-14.855, 0.771, 28.838], [-14.314, 4.518, 28.838], [-11.88, -1.571, 28.838]]}, "structure_relaxed_by_DFT": {"cell_angstrom": [[-1.893, 9.836, 0.0], [-7.572, -6.558, 0.0], [0.0, 0.0, 34.338]], "elements": ["F", "F", "F", "F", "F", "F", "F", "Y", "Y", "Y", "Y", "Y", "Y", "Y", "O", "O", "O", "O", "O", "O", "O", "O", "O", "O", "O", "O", "O", "O", "Y", "Y", "Y", "Y", "Y", "Y", "Y", "F", "F", "F", "F", "F", "F", "F", "F", "F", "F", "F", "F", "F", "F", "Y", "Y", "Y", "Y", "Y", "Y", "Y", "O", "O", "O", "O", "O", "O", "O", "O", "O", "O", "O", "O", "O", "O", "Y", "Y", "Y", "Y", "Y", "Y", "Y", "F", "F", "F", "F", "F", "F", "F", "Ca", "Ca", "Ca", "Ca", "Ca", "Ca", "Ca", "Ca", "Ca", "Ca", "Ca", "Ca", "Ca", "Ca", "Ca", "Ca", "Ca", "Ca", "Ca", "Ca", "Ca", "Ca", "Ca", "Ca", "Ca", "Ca", "Ca", "Ca"], "positions_angstrom": [[-7.573, -0.001, 5.5], [-5.68, 3.278, 5.5], [-3.787, 6.556, 5.5], [-5.68, -3.28, 5.5], [-3.787, -0.001, 5.5], [-1.894, 3.278, 5.5], [-1.894, 9.835, 5.5], [-5.68, 1.092, 6.562], [-3.786, 4.37, 6.562], [-1.894, 7.649, 6.562], [-3.786, -2.187, 6.562], [-1.894, 1.092, 6.562], [-7.572, -2.187, 6.562], [-7.572, 4.37, 6.562], [-3.787, 2.185, 7.126], [-1.894, 5.464, 7.126], [-7.573, 2.185, 7.126], [-1.894, -1.094, 7.126], [-7.573, -4.373, 7.126], [-5.68, -1.094, 7.126], [-5.68, 5.464, 7.126], [-5.679, 1.092, 8.813], [-3.786, 4.371, 8.813], [-1.893, 7.65, 8.813], [-3.786, -2.187, 8.813], [-1.893, 1.092, 8.813], [-7.572, -2.187, 8.813], [-7.572, 4.371, 8.813], [-3.786, 2.185, 9.375], [-1.893, 5.464, 9.375], [-7.572, 2.185, 9.375], [-1.893, -1.094, 9.375], [-7.572, -4.372, 9.375], [-5.679, -1.094, 9.375], [-5.679, 5.464, 9.375], [-7.572, 0.0, 10.426], [-5.679, 3.279, 10.426], [-3.786, 6.558, 10.426], [-5.679, -3.279, 10.426], [-3.786, 0.0, 10.426], [-1.893, 3.279, 10.426], [0.0, 0.0, 10.426], [-3.786, 2.185, 11.794], [-1.894, 5.466, 11.794], [-7.574, 2.185, 11.793], [-1.894, -1.093, 11.795], [-7.574, -4.372, 11.794], [-5.679, -1.094, 11.793], [-5.681, 5.465, 11.793], [-7.572, 0.001, 12.825], [-5.681, 3.277, 12.826], [-3.788, 6.556, 12.827], [-5.682, -3.282, 12.824], [-3.79, -0.002, 12.828], [-1.898, 3.28, 12.825], [-1.894, 9.837, 12.828], [-5.68, 1.092, 13.389], [-3.79, 4.373, 13.39], [-1.894, 7.651, 13.394], [-3.789, -2.189, 13.393], [-1.895, 1.092, 13.394], [-7.574, -2.186, 13.39], [-7.574, 4.369, 13.39], [-7.57, 0.0, 15.097], [-5.68, 3.275, 15.091], [-3.788, 6.556, 15.099], [-5.686, -3.285, 15.095], [-3.791, -0.003, 15.099], [-1.901, 3.282, 15.092], [-1.893, 9.838, 15.104], [-5.683, 1.094, 15.659], [-3.791, 4.368, 15.658], [-1.896, 7.65, 15.651], [-3.79, -2.19, 15.652], [-1.899, 1.092, 15.65], [-7.577, -2.188, 15.644], [-7.567, 4.371, 15.658], [-3.786, 2.193, 16.742], [-1.881, 5.471, 16.747], [-7.553, 2.182, 16.75], [-1.897, -1.094, 16.75], [-7.605, -4.355, 16.756], [-5.68, -1.119, 16.752], [-5.7, 5.458, 16.733], [-11.362, 2.182, 19.05], [-9.534, 5.436, 19.044], [-11.362, 8.801, 19.042], [-7.551, 2.165, 19.044], [-15.097, 2.138, 19.035], [-13.265, 5.483, 19.047], [-13.28, -1.111, 19.049], [-12.696, 0.509, 22.374], [-12.134, 4.194, 22.375], [-11.638, 7.88, 22.458], [-9.227, 1.865, 22.378], [-8.561, 5.649, 22.454], [-15.739, 2.875, 22.453], [-13.245, -3.276, 22.354], [-14.057, -1.241, 25.639], [-13.516, 2.506, 25.639], [-12.975, 6.253, 25.639], [-10.541, 0.164, 25.639], [-10.0, 3.911, 25.639], [-9.46, 7.658, 25.639], [-7.026, 1.569, 25.639], [-11.353, 2.194, 28.842], [-10.812, 5.941, 28.842], [-10.271, 9.688, 28.842], [-7.837, 3.599, 28.842], [-14.868, 0.788, 28.842], [-14.327, 4.536, 28.842], [-11.893, -1.554, 28.842]]}, "notes_on_the_results": {"warnings": ["The first layer's atoms have moved sideways against one another by 1.3 Å in rms, so that layer has turned or rearranged under the rest of the film, and the results are for that structure. In PET-MAD this placing takes 0.63 J/m² to part, against a median of 0.63 for all 16.", "Relaxed from where they part, the two sides would give 0.81 J/m². The work to part is less, since a side lies lower when it's relaxed as it was first made.", "By PET-MAD's energies of known phases, these two would react, by 0.05 eV an atom. This is their contact before any new phase has grown."]}, "run_times": ["search of a film's placings with PET-MAD (112 atoms): 130 s on 16 vCPUs (AMD EPYC).", "r²SCAN+rVV10 relaxation of a slab, 5 runs (28 to 112 atoms): 28 to 1,436 s each on 16 vCPUs (AMD EPYC, Intel Xeon).", "r²SCAN+rVV10 levels of a slab (112 atoms): 131 s on 16 vCPUs (Intel Xeon)."]}